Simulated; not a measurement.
{"formula": "SrErCuS3", "space_group": "Cmcm", "property": "elastic stiffness", "method": {"name": "r²SCAN, from the stresses under strains of about 1% with the atoms relaxed, at 0 K", "program": "our DFT code", "known_error": "In our tests of r²SCAN on semiconductors and insulators without moments, the bulk modulus was typically 6% from the measured one (167 crystals), and the shear modulus 4%, mostly too high (57)."}, "notes": ["The constants are the independent ones, in Voigt's notation, with x along a and y in the plane of a and b.", "The first three moduli are a polycrystal's, as Hill's means of Reuss's and Voigt's bounds, and they give the sound speeds and the Debye temperature. The hydrostatic bulk modulus is a single crystal's, in the limit of zero pressure. The minimum conductivity is Cahill's estimate of what vibrations alone would carry in the same solid fully disordered, at high temperature, and isn't the crystal's.", "An elastically stable crystal can still have unstable vibrations.", "With 4f held in the core, any softening from those electrons' order or their response to a strain is left out. In our tests on 19 such crystals of trivalent lanthanides, eight of them elements, the bulk modulus was typically 4% from the measured one.", "The remaining notes are on the crystal's structure and ground state.", "Er is calculated as trivalent, with its 4f electrons held in the core, so their moment and levels are left out. Its PAW file is pslibrary's, regenerated with an added f projector that was set by agreement with VASP.", "r²SCAN puts Cu's and Ag's filled d levels too high, so such a compound's gap is typically 0.6 to 1.1 eV too narrow, and can close."], "caution": "Some of these results are doubtful; see the notes after them.", "structure": {"cell": {"a": 3.91, "b": 12.998, "c": 10.105}, "sites": [["Sr", "4c", 0, 0.2517, 0.25], ["Er", "4a", 0, 0, 0], ["Cu", "4c", 0, 0.5277, 0.25], ["S", "4c", 0, 0.9249, 0.25], ["S", "8f", 0, 0.3646, 0.5675]], "relaxed_in": "r²SCAN", "starting_structure": "a measured one from the Crystallography Open Database"}, "values": {"bulk_modulus_GPa": 62.2, "shear_modulus_GPa": 19.1, "young_modulus_GPa": 51.9, "poisson_ratio": 0.36, "elastically_stable": true, "elastic_constants_GPa": {"C11": 147, "C12": 39.6, "C13": 26.3, "C22": 95.9, "C23": 34.3, "C33": 123, "C44": 0.6, "C55": 38.9, "C66": 47.9}, "density_g_per_cm3": 5.36, "hydrostatic_bulk_modulus_GPa": 61.6, "bulk_modulus_bounds_GPa": [61.6, 62.9], "shear_modulus_bounds_GPa": [3.0, 35.2], "universal_anisotropy_index": 55, "bulk_over_shear_modulus": 3.27, "young_moduli_along_x_y_z_GPa": [129, 78.9, 109], "linear_compressibilities_along_x_y_z_per_TPa": [4.01, 6.85, 5.37], "longitudinal_sound_speed_km_per_s": 4.04, "transverse_sound_speed_km_per_s": 1.88, "mean_sound_speed_km_per_s": 2.12, "debye_temperature_K": 228, "minimum_lattice_thermal_conductivity_W_per_m_K": 0.56}, "ground_state": {"method": "r²SCAN", "program": "our DFT code", "energy_above_hull_meV_per_atom": 0, "magnetic_order_without_4f_moments": "none"}, "notes_on_the_results": {"notes": ["The crystal is so anisotropic that its polycrystal's shear modulus, and what follows from that, is only a rough guide. The stiffness against the strain ε₄ is so near zero that a small error could make the crystal unstable.", "With so soft a strain, the shear modulus, and all that follows from that, is rough."]}, "run_times": {"this_property": ["Our DFT code, r²SCAN relaxation in a fixed cell for the elastic constants, 7 runs (12 atoms, 80 k-points): from 10 s (3 steps) to 16 s (5 steps) on 16 vCPUs (AMD EPYC), summing to 92 s."]}}